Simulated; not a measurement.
{"formula": "Fe3Al2B2", "space_group": "Cmmm", "property": "shifts of the vibrations at Γ with pressure", "method": {"name": "harmonic modes at Γ, from force constants by displacements in r²SCAN, in cells with 2% less and more volume, with the shape and atoms relaxed, in the same magnetic order", "program": "The DFT code, with our own scripts for the modes and their slopes", "known_error": "In our only test on a metal, Sb, the slope was nearly twice the measured one, while in 14 insulators without moments, half of 62 measured slopes, all under 10 cm⁻¹ per GPa, were met within 0.4."}, "notes": ["A Grüneisen parameter is −d ln ν/d ln V, and a slope is that times the frequency over the bulk modulus, both at zero pressure and 0 K.", "In our tests, two codes' Grüneisen parameters differed by up to 0.15 for lines above 170 cm⁻¹, and mostly by up to 0.4 for those from 90 to 150, and none under 90 was compared. For a line near 90 cm⁻¹ that pressure softens fast, they were −5.9 and −4.4.", "In our tests on 20 non-magnetic metals in r²SCAN, 1.5 times the k-points along each axis changed the highest line's Grüneisen parameter by 3% or less in 18, and by 10 and 14% in the other two.", "The k-points can move a metal's low modes far: in our tests a denser mesh raised one by half in one metal, and made a large imaginary one real in another.", "The remaining notes are on the crystal's structure and ground state.", "r²SCAN puts the magnetic metals Cr, Fe and Co too low in energy beside many of their compounds, so one that has been made can seem unstable, most of all where that element is among its competing phases.", "r²SCAN can give a metal moments that are too large, or that the real one lacks, and can choose the wrong order."], "caution": "Some of these results are doubtful; see the notes after them.", "structure": {"cell": {"a": 2.891, "b": 17.133, "c": 2.828}, "sites": [["Fe", "2a", 0, 0, 0], ["Fe", "4i", 0, 0.1844, 0], ["Al", "4j", 0, 0.4146, 0.5], ["B", "4j", 0, 0.2789, 0.5]], "relaxed_in": "r²SCAN", "starting_structure": "a calculated one, made by putting other elements into a structure from the Materials Project or the Crystallography Open Database and relaxing it with the learned potential PET-OMat"}, "values": {"highest_mode_slope_cm-1_per_GPa": 4.7, "highest_mode_gruneisen_parameter": 0.89, "least_gruneisen_parameter_of_modes_from_50_cm-1": 0.78, "modes": [{"frequency_cm-1": 144, "symmetry": "B1u", "allowed_in": "infrared", "gruneisen_parameter": 1.8, "slope_cm-1_per_GPa": 1.5, "kinetic_energy_and_motion": "Fe 78%"}, {"frequency_cm-1": 151, "symmetry": "B3u", "allowed_in": "infrared", "gruneisen_parameter": 1.8, "slope_cm-1_per_GPa": 1.6, "kinetic_energy_and_motion": "Fe 79%"}, {"frequency_cm-1": 189, "symmetry": "B3g", "allowed_in": "Raman", "gruneisen_parameter": 1.39, "slope_cm-1_per_GPa": 1.6, "kinetic_energy_and_motion": "Fe 68%, Al 31%"}, {"frequency_cm-1": 204, "symmetry": "B2u", "allowed_in": "infrared", "gruneisen_parameter": 1.72, "slope_cm-1_per_GPa": 2.1, "kinetic_energy_and_motion": "Fe 91%"}, {"frequency_cm-1": 219, "symmetry": "B1g", "allowed_in": "Raman", "gruneisen_parameter": 1.77, "slope_cm-1_per_GPa": 2.3, "kinetic_energy_and_motion": "Al 58%, Fe 42%"}, {"frequency_cm-1": 242, "symmetry": "B3g", "allowed_in": "Raman", "gruneisen_parameter": 1.74, "slope_cm-1_per_GPa": 2.5, "kinetic_energy_and_motion": "Al 69%, Fe 31%"}, {"frequency_cm-1": 260, "symmetry": "Ag", "allowed_in": "Raman", "gruneisen_parameter": 1.1, "slope_cm-1_per_GPa": 1.7, "kinetic_energy_and_motion": "Fe 55%, Al 45%"}, {"frequency_cm-1": 267, "symmetry": "B1g", "allowed_in": "Raman", "gruneisen_parameter": 1.75, "slope_cm-1_per_GPa": 2.8, "kinetic_energy_and_motion": "Fe 57%, Al 42%"}, {"frequency_cm-1": 303, "symmetry": "B1u", "allowed_in": "infrared", "gruneisen_parameter": 2.39, "slope_cm-1_per_GPa": 4.3, "kinetic_energy_and_motion": "Al 63%, Fe 37%"}, {"frequency_cm-1": 305, "symmetry": "B3u", "allowed_in": "infrared", "gruneisen_parameter": 2.25, "slope_cm-1_per_GPa": 4.1, "kinetic_energy_and_motion": "Al 63%, Fe 37%"}, {"frequency_cm-1": 330, "symmetry": "Ag", "allowed_in": "Raman", "gruneisen_parameter": 1.17, "slope_cm-1_per_GPa": 2.3, "kinetic_energy_and_motion": "Al 54%, Fe 45%"}, {"frequency_cm-1": 354, "symmetry": "B2u", "allowed_in": "infrared", "gruneisen_parameter": 1.64, "slope_cm-1_per_GPa": 3.4, "kinetic_energy_and_motion": "Al 64%, Fe 32%"}, {"frequency_cm-1": 512, "symmetry": "B3u", "allowed_in": "infrared", "gruneisen_parameter": 1.27, "slope_cm-1_per_GPa": 3.8, "kinetic_energy_and_motion": "B 85%, Fe 15%"}, {"frequency_cm-1": 548, "symmetry": "B3g", "allowed_in": "Raman", "gruneisen_parameter": 0.78, "slope_cm-1_per_GPa": 2.5, "kinetic_energy_and_motion": "B 99%"}, {"frequency_cm-1": 552, "symmetry": "B2u", "allowed_in": "infrared", "gruneisen_parameter": 1.11, "slope_cm-1_per_GPa": 3.6, "kinetic_energy_and_motion": "B 85%"}, {"frequency_cm-1": 553, "symmetry": "B1u", "allowed_in": "infrared", "gruneisen_parameter": 0.96, "slope_cm-1_per_GPa": 3.1, "kinetic_energy_and_motion": "B 84%, Fe 16%"}, {"frequency_cm-1": 691, "symmetry": "Ag", "allowed_in": "Raman", "gruneisen_parameter": 1.01, "slope_cm-1_per_GPa": 4.1, "kinetic_energy_and_motion": "B 99%; stretches B–B"}, {"frequency_cm-1": 891, "symmetry": "B1g", "allowed_in": "Raman", "gruneisen_parameter": 0.89, "slope_cm-1_per_GPa": 4.7, "kinetic_energy_and_motion": "B 99%; stretches B–B"}], "bulk_modulus_GPa": 169, "percent_change_of_axes_for_1_percent_of_volume": {"a": 0.26, "b": 0.48, "c": 0.25}}, "ground_state": {"method": "r²SCAN", "program": "dft", "energy_above_hull_meV_per_atom": 29, "magnetic_order": "antiferromagnetic", "kind_of_order_is_decided_in_this_method": false}, "notes_on_the_results": {"notes": ["If it's really a metal, free electrons largely hide the infrared lines.", "A separate calculation of its harmonic spectrum, by frozen waves, found no imaginary mode at its own wavevectors.", "The remaining notes are on the crystal's structure and ground state.", "Another structure of this formula, one from OQMD in space group P2/m, lies 23 meV per atom below the crystal.", "The magnetic order is undecided, since the lowest states are too close to rank with confidence."]}, "run_times": {"this_property": ["r²SCAN relaxation in a fixed cell, 6 runs (14 atoms, 864 k-points, spin-polarised): from 20 s (2 steps) to 41 s (4 steps) on 16 vCPUs, summing to 3.0 min.", "r²SCAN finite-difference Γ-point phonons with their ground state, 3 runs (14 atoms, 864 k-points, spin-polarised): 21 to 25 min each on 16 vCPUs (Intel Xeon), summing to 67 min.", "Together these used 19 vCPU-hours."]}}